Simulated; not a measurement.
{"formula": "C14H15NO4", "space_group": "P-1", "property": "spin–orbit splittings at the band edges", "method": {"name": "r²SCAN with spin–orbit coupling", "program": "dft", "known_error": "In our tests on 11 semiconductors with no atom heavier than tellurium, r²SCAN's split-off energies were typically 5% under the measured ones (in Carrier and Wei, arXiv:cond-mat/0403409), while its gaps are usually too narrow, and its spin splittings have had only one test against measurement (Sakano et al., arXiv:1205.3005)."}, "notes": ["The bands, and so the gap, were made self-consistent with spin–orbit coupling, with no atom moved.", "The crystal has an inversion, which with time reversal keeps every level twofold, so no band's spins are split.", "Coordinates of k are in the reciprocal axes of the conventional cell.", "The remaining notes are on the crystal's structure and ground state.", "In a crystal of molecules, the gap in r²SCAN+rVV10 was typically 35 to 45% narrower than by G₀W₀ in our tests."], "values": {"r²SCAN_gap_without_the_coupling_eV": 2.27, "r²SCAN_gap_with_the_coupling_eV": 2.27, "valence_top_at": "Γ", "conduction_bottom_at": "near k = (−0.5, 0.5, 0.33)", "valence_spin_splitting_meV": 0, "valence_spin_splitting_coefficient_α_eV_Å": 0, "conduction_spin_splitting_meV": 0, "conduction_spin_splitting_coefficient_α_eV_Å": 0}, "structure": {"cell": {"a": 4.958, "b": 5.147, "c": 22.817, "alpha": 94.8, "beta": 97.1, "gamma": 98.63}, "sites": [["C", "2i", -0.0036, 0.3563, 0.1319], ["C", "2i", 0.0557, 0.3186, 0.0736], ["C", "2i", 0.0732, 0.9188, 0.3491], ["C", "2i", 0.0986, 0.2251, 0.236], ["C", "2i", 0.122, 0.216, 0.173], ["C", "2i", 0.1454, 0.8923, 0.4151], ["C", "2i", 0.2336, 0.1482, 0.0592], ["C", "2i", 0.2805, 0.1568, 0.4492], ["C", "2i", 0.3021, 0.0424, 0.1594], ["C", "2i", 0.3304, 0.03, 0.3231], ["C", "2i", 0.3606, 0.0033, 0.1016], ["C", "2i", 0.3968, 0.9388, 0.2154], ["C", "2i", 0.4632, 0.7328, 0.577], ["C", "2i", 0.4703, 0.295, 0.3569], ["H", "2i", 0.0397, 0.1887, 0.5666], ["H", "2i", -0.021, 0.7298, 0.3244], ["H", "2i", 0.0418, 0.5756, 0.96], ["H", "2i", 0.0749, 0.945, 0.6566], ["H", "2i", 0.1346, 0.2973, 0.4466], ["H", "2i", 0.1962, 0.4722, 0.8115], ["H", "2i", 0.2804, 0.1226, 0.0141], ["H", "2i", 0.288, 0.7497, 0.421], ["H", "2i", 0.3118, 0.8665, 0.5709], ["H", "2i", 0.3339, 0.1341, 0.4962], ["H", "2i", 0.3288, 0.4374, 0.3506], ["H", "2i", 0.3445, 0.6324, 0.6621], ["H", "2i", 0.3661, 0.5421, 0.5531], ["H", "2i", 0.3904, 0.2532, 0.8869], ["H", "2i", 0.4747, 0.8883, 0.3252], ["O", "2i", 0.0444, 0.644, 0.7376], ["O", "2i", 0.1751, 0.4751, 0.8536], ["O", "2i", 0.4459, 0.2186, 0.7756], ["O", "2i", 0.4719, 0.157, 0.9178], ["N", "2i", 0.2683, 0.058, 0.2598]], "relaxed_in": "r²SCAN+rVV10", "starting_structure": "a measured one from the Crystallography Open Database"}, "ground_state": {"method": "r²SCAN+rVV10", "program": "dft", "energy_above_hull_meV_per_atom": 153, "magnetic_order": "none"}, "notes_on_the_results": {"notes": ["Without the coupling, neither edge is a threefold level that lies clear of the other bands, so no split-off energy is given.", "The remaining notes are on the crystal's structure and ground state.", "Its volume ends 5% smaller than in the measured structure from which it began. The calculation leaves out thermal and zero-point expansion."]}, "run_times": {"this_property": ["r²SCAN single point, 2 runs (68 atoms): 16 s (25 k-points) and 24 s (72 k-points) on 16 vCPUs (Intel Xeon).", "r²SCAN single point with band energies, 2 runs (68 atoms, 25 k-points): 18 s (bands at 28 k-points) and 53 s (bands at 86 k-points) on 16 vCPUs (Intel Xeon).", "r²SCAN+SOC single point with band energies (68 atoms, 25 k-points, with a search for the band edges over many further k-points): 47 s on 16 vCPUs (AMD EPYC).", "Together these used 42 vCPU-minutes."]}}